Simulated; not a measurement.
{"formula": "CsRbHI3", "space_group": "Cmcm", "property": "Bader charges", "method": {"name": "r²SCAN+rVV10, with Bader's analysis of the density", "program": "our DFT code", "known_error": "In our tests on over 100 crystals, our DFT code's and VASP's mean charges of an element differed by 0.01 e in the median, and by about 0.3 e at most, in perchlorates, where our DFT code's match a calculation with all the electrons."}, "notes": ["Sites are numbered by element in the order of the structure's list, and are given only where an element's atoms differ by 0.05 e or more.", "A Bader charge is not an oxidation state: in a salt it's usually smaller, and in an alloy it also counts how the atoms share the space.", "Our own script averages the atoms' charges, and gives any maximum of the density on a bond between two like atoms of a non-metal or metalloid to those atoms.", "The values leave out spin–orbit coupling.", "The remaining notes are on the crystal's structure and ground state.", "The gap of a halide in r²SCAN+rVV10 is typically 25 to 35% too narrow, by our tests.", "With spin–orbit coupling a gap in r²SCAN+rVV10 is usually too narrow, so it needn't be nearer the real one than the gap without."], "structure": {"cell": {"a": 5.38, "b": 18.197, "c": 11.376}, "sites": [["Cs", "4c", 0, 0.2546, 0.25], ["Rb", "4a", 0, 0, 0], ["H", "4c", 0, 0.6323, 0.25], ["I", "4c", 0, 0.8915, 0.25], ["I", "8f", 0, 0.3653, 0.5811]], "relaxed_in": "r²SCAN+rVV10", "starting_structure": "a calculated one from the Alexandria database"}, "values": {"mean_charges_e": {"Cs": 0.83, "Rb": 0.83, "H": 0.09, "I": -0.58}, "charges_of_unlike_sites_e": {"I1": -0.81, "I2": -0.47}, "mean_basin_volumes_Å3": {"Cs": 41.5, "Rb": 31.0, "H": 5.5, "I": 60.6}}, "ground_state": {"method": "r²SCAN+rVV10", "program": "our DFT code", "energy_above_hull_meV_per_atom": 69, "magnetic_order": "none"}, "notes_on_the_results": {"notes": ["The basins leave out 7% of the cell, where the density is under 0.001 electrons per bohr³."]}, "run_times": {"this_property": ["Our DFT code, r²SCAN+rVV10 single point with Bader charges (12 atoms, 80 k-points): 71 s on 4 vCPUs (Intel Xeon)."]}}